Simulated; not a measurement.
{"formula": "La2Ni3PtAs4", "space_group": "P-4m2", "property": "relaxed structure and formation energy", "method": {"name": "r²SCAN", "program": "dft", "known_error": "On compounds other than oxides and halides in our tests, it missed measured formation enthalpies by 0.06 eV per atom and volumes by 1.6% on average. Its competing phases and elements may have used any of our builds. Put on one zero, their energies agreed within 0.13 meV per atom in nine of ten, but about one magnetic run in fifty ended in another state."}, "notes": ["A learned potential took the relaxation's first steps, and DFT finished it. No distortion of lower symmetry was looked for, except any that an order of spins or orbitals brings, so the crystal may be unstable against one.", "In our tests the cohesive energies of 22 transition metals missed by 0.4 eV per atom on average, and a compound carries its elements' errors in proportion.", "The states at the Fermi level are averaged over about 0.1 eV.", "A label such as Ni1 counts that element's sites, in the structure's order.", "The formation energy is relative to double hcp La, ferromagnetic fcc Ni, fcc Pt and black As (not its usual form).", "Our list of phases has no other structure of this formula, so none was compared."], "values": {"formation_energy_eV_per_atom": -0.944, "energy_above_hull_meV_per_atom": 38, "cohesive_energy_eV_per_atom": 4.84, "band_gap_eV": 0.0, "states_at_fermi_level_per_eV_per_atom": 0.4, "unenhanced_sommerfeld_coefficient_mJ_per_K2_per_mol_of_atoms": 0.94, "density_g_per_cm3": 8.9, "volume_Å3_per_atom": 17.7, "magnetic_order": "none", "formation_energy_with_spin_orbit_eV_per_atom": -0.939, "band_gap_with_spin_orbit_eV": 0.0, "states_at_fermi_level_with_spin_orbit_per_eV_per_atom": 0.4, "dimensions_of_bonding": 3, "is_polar": false, "nearest_neighbours_Å": {"Ni–As": 2.4, "Pt–As": 2.52, "La–As": 3.19}, "neighbours": {"La": "8 As (4 at 3.19 and 4 at 3.24 Å), 7 Ni (2 at 3.23, 4 at 3.32 and 1 at 3.40 Å) and 2 Pt at 3.23 Å [1 more As at 3.72 Å]", "Ni1": "4 As at 2.52 Å, 4 Pt at 3.05 Å and 4 La at 3.23 Å [NiAs₄ tetrahedron, angles 106 to 118°]", "Ni2": "5 As at 2.40 Å and 5 La (4 at 3.32 and 1 at 3.40 Å) [distorted NiAs₅ square pyramid]", "Pt": "4 As at 2.52 Å, 4 Ni at 3.05 Å and 4 La at 3.23 Å [PtAs₄ tetrahedron, angles 106 to 118°]", "As1 and As2": "4 Ni at 2.40 Å and 4 La at 3.19 Å", "As3": "3 Ni (1 at 2.40 and 2 at 2.52 Å), 2 Pt at 2.52 Å and 4 La at 3.24 Å"}, "shortest_distances_of_other_pairs_Å": {"Ni–Ni": 3.7}, "lowest_mixture_of_other_formulas": [{"formula": "LaNi2As2", "space_group": "Pnma", "share_of_atoms": 0.571, "formation_energy_eV_per_atom": -0.936, "structure_is_from": "our own calculations"}, {"formula": "LaPtAs", "space_group": "P6_3/mmc", "share_of_atoms": 0.214, "formation_energy_eV_per_atom": -1.473, "structure_is_by_analogy": true}, {"formula": "LaNi5As3", "space_group": "Cmcm", "share_of_atoms": 0.129, "formation_energy_eV_per_atom": -0.63, "structure_is_by_analogy": true}, {"formula": "PtAs2", "space_group": "Pa-3", "share_of_atoms": 0.086, "formation_energy_eV_per_atom": -0.592, "structure_is_from": "the Materials Project"}], "energy_above_that_mixture_meV_per_atom": 38}, "structure": {"cell": {"a": 4.315, "c": 9.509}, "sites": [["La", "2g", 0, 0.5, 0.253], ["Ni", "1a", 0, 0, 0], ["Ni", "2g", 0, 0.5, 0.6104], ["Pt", "1b", 0.5, 0.5, 0], ["As", "1c", 0.5, 0.5, 0.5], ["As", "1d", 0, 0, 0.5], ["As", "2g", 0, 0.5, 0.8623]], "relaxed_in": "r²SCAN", "before_relaxation": {"source": "a calculated one from the Alexandria database", "space_group": "P-4m2", "cell": {"a": 4.322, "c": 9.623}, "sites": [["La", "2g", 0, 0.5, 0.2528], ["Ni", "1a", 0, 0, 0], ["Ni", "2g", 0, 0.5, 0.6124], ["Pt", "1b", 0.5, 0.5, 0], ["As", "1c", 0.5, 0.5, 0.5], ["As", "1d", 0, 0, 0.5], ["As", "2g", 0, 0.5, 0.8617]]}}, "notes_on_the_results": {"notes": ["The values with spin–orbit coupling rest on a further run, with no atom moved. All the others leave it out. The coupling's change in the states at the Fermi level is only rough, above all near a band's edge, since its tetrahedra aren't corrected for the bands' curvature.", "The hull is built from a list of measured and predicted phases of these elements, in the same method. Most of those were relaxed by a learned potential and then loosely by DFT, which in a few left the potential's cell as it was. Where a further search of such a phase's structure and magnetic order ended lower and lowers the hull, that result counts.", "Through its 8 As, La shares faces with 4 La and 5 Ni, edges with 4 La, 2 Ni and 2 Pt, and corners with 4 La, 8 Ni and 4 Pt. Through its 4 As, Ni1 shares edges with 4 La and 4 Pt, and corners with 8 La and 8 Ni (Ni–As–Ni 118 to 121°). Through its 5 As, Ni2 shares faces with 5 La, edges with 4 Ni, and corners with 4 La, 6 Ni (Ni–As–Ni 121 to 128°) and 2 Pt. Through its 4 As, Pt shares edges with 4 La and 4 Ni, and corners with 8 La, 4 Ni and 4 Pt (Pt–As–Pt 118°).", "The LaNi₅As₃ in the mixture lies 20 meV per atom below a measured form, which is in space group Pnma (COD 7222508).", "No lower state came from starting with parallel or opposed spins."]}, "run_times": {"relaxation_and_ground_state": ["The learned potential PET-OMat, first guess at the structure, which DFT may not use (10 atoms): 8 s on 4 vCPUs (AMD EPYC).", "r²SCAN single point, 10 runs: from 12 s (10 atoms, 192 k-points, light settings) to 55 s (20 atoms, 96 k-points, spin-polarised, light settings) on 4 vCPUs (AMD EPYC), summing to 3.9 min.", "r²SCAN single point, 3 runs (20 atoms, spin-polarised, light settings): from 20 s (100 k-points) to 40 s (128 k-points) on 16 vCPUs (AMD EPYC), summing to 85 s.", "r²SCAN relaxation (10 atoms, 216 k-points, 6 steps): 40 s on 4 vCPUs (AMD EPYC).", "r²SCAN relaxation (10 atoms, 486 k-points, 4 steps): 16 s on 16 vCPUs (AMD EPYC).", "r²SCAN single point with band energies (10 atoms, 256 k-points, bands at 126 k-points): 16 s on 16 vCPUs (AMD EPYC).", "r²SCAN single point with density of states (10 atoms, 147 k-points, 1,176-point k-mesh for the density of states): 32 s on 4 vCPUs (AMD EPYC).", "r²SCAN+SOC single point with density of states (10 atoms, 147 k-points, 1,176-point k-mesh for the density of states): 40 s on 16 vCPUs (AMD EPYC).", "Together these used 63 vCPU-minutes."]}}